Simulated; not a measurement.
{"formula": "SnO(SO4)", "space_group": "C2/c", "property": "infrared spectrum", "method": {"name": "r²SCAN, from the harmonic vibrations at Γ and the Born charges", "program": "dft", "known_error": "In our tests of r²SCAN on 200 measured infrared and Raman lines of 41 crystals, half of the frequencies were within 1.6% and nine in ten within 7%, soft ones worst, but no intensity was compared with a measurement."}, "notes": ["By symmetry, the optical modes are 8Ag + 10Bg, seen in Raman spectra alone; and 10Au + 11Bu, seen in infrared spectra alone.", "Only a few kinds of bond are examined in naming a mode's motion, so it may also stretch others.", "The lines are at their harmonic, transverse frequencies. Stability away from Γ wasn't calculated. Intensities are areas, averaged over directions and for a mole of the formula as it's written. A relative one has the largest as 100, and is null where symmetry forbids the line. Brackets give the direction of the field that is absorbed. Only the main shares of the kinetic energy are given.", "The values leave out spin–orbit coupling.", "The remaining notes are on the crystal's structure and ground state.", "The gap in r²SCAN is typically 20 to 30% too narrow, by our tests."], "caution": "Some of these results are doubtful; see the notes after them.", "structure": {"cell": {"a": 6.978, "b": 8.288, "c": 7.085, "beta": 115.76}, "sites": [["Sn", "4a", 0, 0, 0], ["S", "4e", 0, 0.3361, 0.25], ["O", "4e", 0, 0.9103, 0.25], ["O", "8f", 0.0891, 0.2345, 0.1355], ["O", "8f", 0.1696, 0.4394, 0.4004]], "relaxed_in": "r²SCAN", "starting_structure": "a calculated one from the Alexandria database"}, "values": {"infrared_active_lines": 21, "strongest_line_cm-1": 1113, "its_intensity_km_per_mol": 1344, "total_intensity_km_per_mol": 5117, "highest_polar_longitudinal_frequency_cm-1": 1235, "lines": [{"frequency_cm-1": 46, "symmetry": "Bg", "relative_intensity": null, "raman_active": true, "kinetic_energy": "O 91%", "motion": "turns SO₄ groups"}, {"frequency_cm-1": 100, "symmetry": "Bu (⊥ b)", "relative_intensity": 0, "raman_active": false, "kinetic_energy": "O 49%, Sn 49%"}, {"frequency_cm-1": 106, "symmetry": "Au (∥ b)", "relative_intensity": 0, "raman_active": false, "kinetic_energy": "Sn 53%, O 47%"}, {"frequency_cm-1": 116, "symmetry": "Bg", "relative_intensity": null, "raman_active": true, "kinetic_energy": "O 82%, S 18%", "motion": "shifts SO₄ groups"}, {"frequency_cm-1": 147, "symmetry": "Ag", "relative_intensity": null, "raman_active": true, "kinetic_energy": "O 85%", "motion": "shifts SO₄ groups"}, {"frequency_cm-1": 148, "symmetry": "Bu (⊥ b)", "relative_intensity": 2, "raman_active": false, "kinetic_energy": "O 56%, Sn 44%"}, {"frequency_cm-1": 166, "symmetry": "Bu (⊥ b)", "relative_intensity": 7, "raman_active": false, "kinetic_energy": "O 52%, Sn 33%"}, {"frequency_cm-1": 189, "symmetry": "Au (∥ b)", "relative_intensity": 10, "raman_active": false, "kinetic_energy": "Sn 49%, O 49%"}, {"frequency_cm-1": 203, "symmetry": "Bu (⊥ b)", "relative_intensity": 29, "raman_active": false, "kinetic_energy": "O 52%, Sn 41%"}, {"frequency_cm-1": 222, "symmetry": "Bg", "relative_intensity": null, "raman_active": true, "kinetic_energy": "O 70%, S 30%", "motion": "shifts SO₄ groups"}, {"frequency_cm-1": 236, "symmetry": "Au (∥ b)", "relative_intensity": 5, "raman_active": false, "kinetic_energy": "Sn 63%, O 35%"}, {"frequency_cm-1": 249, "symmetry": "Bg", "relative_intensity": null, "raman_active": true, "kinetic_energy": "O 95%"}, {"frequency_cm-1": 253, "symmetry": "Bu (⊥ b)", "relative_intensity": 0, "raman_active": false, "kinetic_energy": "O 84%"}, {"frequency_cm-1": 259, "symmetry": "Ag", "relative_intensity": null, "raman_active": true, "kinetic_energy": "O 85%, S 15%", "motion": "turns SO₄ groups"}, {"frequency_cm-1": 277, "symmetry": "Au (∥ b)", "relative_intensity": 8, "raman_active": false, "kinetic_energy": "O 53%, Sn 37%"}, {"frequency_cm-1": 279, "symmetry": "Bg", "relative_intensity": null, "raman_active": true, "kinetic_energy": "O 98%", "motion": "turns SO₄ groups"}, {"frequency_cm-1": 301, "symmetry": "Bu (⊥ b)", "relative_intensity": 6, "raman_active": false, "kinetic_energy": "O 88%", "motion": "turns SO₄ groups"}, {"frequency_cm-1": 381, "symmetry": "Ag", "relative_intensity": null, "raman_active": true, "kinetic_energy": "O 100%"}, {"frequency_cm-1": 415, "symmetry": "Ag", "relative_intensity": null, "raman_active": true, "kinetic_energy": "O 99%", "motion": "bends SO₄ groups"}, {"frequency_cm-1": 420, "symmetry": "Au (∥ b)", "relative_intensity": 0, "raman_active": false, "kinetic_energy": "O 98%", "motion": "bends SO₄ groups"}, {"frequency_cm-1": 473, "symmetry": "Au (∥ b)", "relative_intensity": 9, "raman_active": false, "kinetic_energy": "O 63%, Sn 37%", "motion": "stretches Sn–O"}, {"frequency_cm-1": 506, "symmetry": "Ag", "relative_intensity": null, "raman_active": true, "kinetic_energy": "O 100%", "motion": "bends SO₄ groups"}, {"frequency_cm-1": 521, "symmetry": "Au (∥ b)", "relative_intensity": 0, "raman_active": false, "kinetic_energy": "O 92%", "motion": "bends SO₄ groups"}, {"frequency_cm-1": 580, "symmetry": "Bu (⊥ b)", "relative_intensity": 3, "raman_active": false, "kinetic_energy": "O 68%, S 31%", "motion": "bends SO₄ groups"}, {"frequency_cm-1": 602, "symmetry": "Bg", "relative_intensity": null, "raman_active": true, "kinetic_energy": "O 74%, S 26%", "motion": "bends SO₄ groups"}, {"frequency_cm-1": 606, "symmetry": "Au (∥ b)", "relative_intensity": 2, "raman_active": false, "kinetic_energy": "O 74%, S 24%", "motion": "bends SO₄ groups"}, {"frequency_cm-1": 608, "symmetry": "Ag", "relative_intensity": null, "raman_active": true, "kinetic_energy": "O 76%, S 24%", "motion": "bends SO₄ groups"}, {"frequency_cm-1": 643, "symmetry": "Bg", "relative_intensity": null, "raman_active": true, "kinetic_energy": "O 79%, S 21%", "motion": "bends SO₄ groups"}, {"frequency_cm-1": 649, "symmetry": "Bu (⊥ b)", "relative_intensity": 5, "raman_active": false, "kinetic_energy": "O 76%, S 21%", "motion": "bends SO₄ groups"}, {"frequency_cm-1": 784, "symmetry": "Bg", "relative_intensity": null, "raman_active": true, "kinetic_energy": "O 95%", "motion": "stretches Sn–O"}, {"frequency_cm-1": 850, "symmetry": "Bu (⊥ b)", "relative_intensity": 40, "raman_active": false, "kinetic_energy": "O 89%", "motion": "stretches Sn–O"}, {"frequency_cm-1": 1027, "symmetry": "Au (∥ b)", "relative_intensity": 5, "raman_active": false, "kinetic_energy": "O 98%", "motion": "stretches S–O symmetrically"}, {"frequency_cm-1": 1034, "symmetry": "Ag", "relative_intensity": null, "raman_active": true, "kinetic_energy": "O 99%", "motion": "stretches S–O symmetrically"}, {"frequency_cm-1": 1085, "symmetry": "Ag", "relative_intensity": null, "raman_active": true, "kinetic_energy": "O 57%, S 43%", "motion": "stretches S–O antisymmetrically"}, {"frequency_cm-1": 1085, "symmetry": "Bg", "relative_intensity": null, "raman_active": true, "kinetic_energy": "O 57%, S 43%", "motion": "stretches S–O antisymmetrically"}, {"frequency_cm-1": 1093, "symmetry": "Bu (⊥ b)", "relative_intensity": 59, "raman_active": false, "kinetic_energy": "O 59%, S 41%", "motion": "stretches S–O antisymmetrically"}, {"frequency_cm-1": 1113, "symmetry": "Bu (⊥ b)", "relative_intensity": 100, "raman_active": false, "kinetic_energy": "O 56%, S 44%", "motion": "stretches S–O antisymmetrically"}, {"frequency_cm-1": 1115, "symmetry": "Au (∥ b)", "relative_intensity": 88, "raman_active": false, "kinetic_energy": "O 56%, S 44%", "motion": "stretches S–O antisymmetrically"}, {"frequency_cm-1": 1155, "symmetry": "Bg", "relative_intensity": null, "raman_active": true, "kinetic_energy": "O 60%, S 40%", "motion": "stretches S–O antisymmetrically"}]}, "ground_state": {"method": "r²SCAN", "program": "dft", "energy_above_hull_meV_per_atom": 24, "magnetic_order": "none"}, "notes_on_the_results": {"notes": ["The second strongest line, at 1115 cm⁻¹, is 88% as strong as the strongest, so a small error could make them change places.", "The Born charges, as means over directions and each element's atoms, are 4.29 for Sn, 3.88 for S and −1.63 for O. A line's dipole needn't follow from the mean Born charges, since their principal values run from 3.28 to 5.06 for Sn and from −3.23 to −0.89 for O."]}, "run_times": {"this_property": ["r²SCAN DFPT Γ-point phonons, permittivity and Born charges with their ground state (14 atoms, 63 k-points, further k-points of its own for the field's response): 18 s on 16 vCPUs (AMD EPYC)."]}}